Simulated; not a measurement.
{"material": "amorphous Ge₄₄Se₂₈Te₂₈", "nominal_atomic_percent": {"Ge": 44.0, "Se": 28.0, "Te": 28.0}, "how_its_cells_were_made": "A learned potential (a NEP) cooled 6 melts of about 100 atoms (starting temperature 1200 K) at 0.7 K/ps, under 0.3 GPa, and another, PET-MAD, annealed them. VASP, in r²SCAN+rVV10 without spin, then relaxed each glass's atoms and volume at 0 K. The melts were cooled under a load, which was chosen to bring six trial glasses near their measured densities. So fast a quench leaves more disorder than a real glass has, and the composition may really crystallise or unmix.", "cells": 6, "density": {"method": "The volume that VASP's r²SCAN+rVV10 gave after the learned potential's quench.", "known_error": "It was about 4% under the measured density in 32 chalcogenide glasses and films.", "g_per_cm3": 5.12}, "thermal_conductivity": {"method": "Calculated by the harmonic theory of Allen and Feldman, in r²SCAN+rVV10 without spin, by our plane-wave PAW DFT code. That relaxed each cell's atoms again at its volume, to 0.003 eV/Å, and found its force constants by perturbation theory, at 300 eV and Γ. They were interpolated to 4×4×4 wavevectors, with the long-ranged forces of the Born charges. Those forces are left out in cells 3, 4, 5 and 6, and the levels there are smeared by 0.05 eV. A mode's diffusivity sums its couplings to the others by the heat flux, and we gave that sum's delta function a Gaussian's standard deviation of 0.34 to 0.36 meV, which is four spacings of the lower half of the modes. The modes have Bose–Einstein statistics, and the structure is frozen at every temperature. Anharmonicity, the long free paths of sound waves, any electrons' heat and a film's interfaces are left out.", "known_error": "It usually reads low, and it failed its check on changes. For about 35 chalcogenide glasses and films at room temperature, it gave a median of about 0.75 of the measured value, and 0.6 to 1.15 for eight in ten. Most bulk selenides read about 0.7, as did Ge₂Sb₂Te₅, the best-measured film, while one laboratory's films and two Te-rich glasses mostly read high. It followed the changes among bulk Ge–Ga–Se glasses, but among like tellurides it did worse than assuming none. Other temperatures are unchecked, and many such glasses soften or crystallise below 600 K.", "numerical_tests": "In tests on about ten chalcogenide cells, another k-point moved the value at 300 K by up to 4%, and the recommended 500 eV by about 1% at most. Leaving out the Born charges' forces lowered it by 2 to 6%. VASP's force constants, with our own sum, gave 7% more in one cell. Twice the atoms moved GeSe₂'s by −1 ± 3%.", "at_300_k_w_per_m_k": 0.172, "its_standard_error_over_the_cells": 0.004, "by_cell_at_300_k_w_per_m_k": {"1": 0.169, "2": 0.155, "3": 0.187, "4": 0.173, "5": 0.173, "6": 0.176}, "thermal_diffusivity_at_300_k_mm2_per_s": 0.126, "by_temperature_w_per_m_k": {"100 K": 0.158, "150 K": 0.166, "200 K": 0.169, "250 K": 0.171, "300 K": 0.172, "400 K": 0.173, "500 K": 0.173, "600 K": 0.174}, "notes_on_the_results": {"cautions": ["Cell 5: Its response to a field was very uneven, or off by over 10% by the program's estimate, so it was run again without the field."]}}, "minimum_thermal_conductivity": {"method": "Cahill and Pohl's formula, for comparison, with the speeds of sound from Voigt's averages of VASP's r²SCAN+rVV10 elastic constants. For those a learned potential proposed how the ions follow a strain.", "known_error": "It reads high. For about 35 chalcogenides, the value at 300 K was a median 1.3 times the measured one, and 1.1 to 2.1 for eight in ten. Such cells' Young's moduli average about 14% under the measured ones, so the speeds are probably a little low.", "longitudinal_and_transverse_speeds_km_per_s": [2.67, 1.5], "at_300_k_w_per_m_k": 0.33, "at_high_temperature_w_per_m_k": 0.33}, "thermodynamics": {"method": "Our harmonic sums over the same r²SCAN+rVV10 modes of our DFT code, at constant volume.", "known_error": "They weren't checked against measurements. They leave out anharmonicity, expansion, the glass transition and the configurational entropy.", "heat_capacity_j_per_g_k": {"100 K": 0.207, "150 K": 0.24, "200 K": 0.255, "250 K": 0.262, "300 K": 0.267, "400 K": 0.272, "500 K": 0.274, "600 K": 0.275}, "vibrational_entropy_at_300_k_j_per_k_and_mole_of_atoms": 43.1, "zero_point_energy_mev_per_atom": 23.5}, "vibrations": {"method": "Our sums over the same harmonic r²SCAN+rVV10 modes and Allen–Feldman diffusivities of our DFT code, with the cells pooled. A participation ratio is 1 where all atoms share a mode's energy equally.", "known_error": "They weren't checked against measurements. In four cells of various glasses, VASP's wavenumbers agreed within about 5 cm⁻¹ (root mean square). So small a cell describes the lowest band poorly, and overstates a localised mode's participation ratio.", "columns": ["per cent of the modes", "their mean diffusivity in mm²/s", "per cent of the conductivity at 300 K", "their mean participation ratio at Γ", "per cent of the infrared intensity at Γ, by the Born charges of cells 1 and 2"], "by_wavenumber_per_cm": {"0 to 20": [1.7, 0.635, 8.7, 0.31, 0.2], "20 to 40": [8.3, 0.33, 22.6, 0.43, 1.9], "40 to 60": [12.2, 0.234, 23.6, 0.47, 4.9], "60 to 80": [13.3, 0.171, 18.7, 0.47, 6.3], "80 to 100": [11.5, 0.121, 11.3, 0.43, 8.2], "100 to 120": [7.0, 0.073, 4.1, 0.31, 8.3], "120 to 140": [5.9, 0.05, 2.4, 0.22, 9.3], "140 to 160": [6.8, 0.046, 2.5, 0.21, 9.2], "160 to 180": [7.3, 0.04, 2.3, 0.21, 11.4], "180 to 200": [5.9, 0.033, 1.5, 0.17, 10.2], "200 to 220": [5.8, 0.023, 1.0, 0.12, 7.0], "220 to 240": [4.7, 0.016, 0.5, 0.09, 5.5], "240 to 260": [4.0, 0.012, 0.4, 0.08, 7.9], "260 to 280": [3.5, 0.01, 0.2, 0.07, 6.1], "280 to 300": [1.8, 0.004, 0.1, 0.04, 2.6], "300 to 320": [0.3, 0.002, 0.0, 0.04, 0.9]}}, "run_times": ["r²SCAN+rVV10 relaxation, perturbation theory with a field and Allen–Feldman sums in our DFT code, 3 runs (100 atoms): 1,041 to 1,193 s each on 16 vCPUs (AMD EPYC).", "r²SCAN+rVV10 relaxation, perturbation theory and Allen–Feldman sums in our DFT code, 4 runs (100 atoms): 930 to 1,025 s each on 16 vCPUs (AMD EPYC)."]}